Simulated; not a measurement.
{"material": "amorphous SiO₂/largely crystalline HfO₂ with an oxide layer of Mo", "family": "dipole layers between amorphous silica and largely crystalline hafnia", "design": {"dopant": "Mo", "codopant": null, "share": 50}, "added_cations_1e14_per_cm2": {"Mo": 7.26}, "method": "Learned potentials made this structure. NEP89 quenched the two films, and PET-MAD relaxed them, and then, with every mass set to 25 u, melted the middle of the stack at 5000 K, held it at 3200 K for 4.5 ps, cooled it to 1400 K in 9 ps and then to 100 K, and relaxed it. r²SCAN at 500 eV (PAW, Γ point, dipole correction) then relaxed it for up to 12 steps, towards 0.12 eV/Å. Atoms tagged 0 stayed where the potentials put them, and those tagged 2 moved as one body. The undoped stacks' and crystalline oxides' values were calculated beforehand in the DFT code, with the same PAW files. A threshold shift is the vacuum step of a blank, which is the same stack with a layer of HfO₂, less this stack's.", "check_against_measurements": "This method missed its check: for six elements, differences between mean shifts were 0.32 V off, where 0.25 was allowed and predicting no change gives 0.44. That supports a large change's direction, and not its size. The other quantities are unchecked. No measured shift was compared for Mo.", "limits": "There is no silicon channel, gate metal or fixed charge, and the layer was put at the interface by hand. The potentials have no explicit long-range electrostatics. PET-MAD's energies favour large dipoles more than r²SCAN's do, so it probably exaggerates differences between layers. The slab's free faces can set its gap. The melt's height is fixed by an assumed volume for each oxide, which the added thickness mostly repeats.", "note": "This is one small glass. Its step scatters from glass to glass by 0.6 to 1.2 V, depending on the layer, so only the mean of many is a prediction. A state's shares are as the DFT code divides it among the atoms, and another division would give other shares.", "zero_of_the_shifts": "The blank only adds HfO₂ to HfO₂, which should shift nothing, yet its vacuum step lies 0.26 ± 0.05 V from that of the stack with no layer, for an unknown cause. So the zero of these shifts is unsure by about that much, and those from the blank were mostly more negative than the measured ones. This layer's mean shift is negative from the blank and positive from the stack with no layer, so the calculation doesn't show which way it moves a threshold.", "threshold_shift_of_all_cells_V": {"mean": -0.252, "standard_error": 0.083, "cells": 124, "mean_from_the_stack_with_no_layer": 0.008}, "r2SCAN": {"vacuum_step_hafnia_less_silica_eV": -1.603, "slab_gap_eV": 2.255, "highest_filled_state_shares": {"O": 0.95, "Si": 0.0, "Hf": 0.04, "Mo": 0.0}, "lowest_empty_state_shares": {"O": 0.4, "Si": 0.01, "Hf": 0.01, "Mo": 0.58}, "threshold_shift_V": -0.099, "largest_force_left_eV_per_angstrom": 0.113, "dopants": {"Mo": {"effective_coordination_number": 4.15, "oxygen_bond_angstrom": 1.807, "share_of_its_oxygens_on_Si": 0.29, "share_of_its_oxygens_on_Hf": 0.46}}, "Si_O_Si_bridges": 43, "oxygens_on_one_Si": 10, "O_O_bonds": 0}, "structure_from_the_learned_potentials": {"cell_angstrom": [10.5, 10.5, 31.0], "elements": "O O O O O Si Si Si Si O Si Si O O O O O O O O Si Si O O Si Si O O O O Si O O Si Si O O Si O O Si Si Si Si O Si O O O O O O Si Si O O O Si O O O O O Si O O O O O Si O O Hf O Hf Hf Hf Hf O O O O O O O O O O O Hf O O O O O O O O O O O O O O Hf Hf Hf O O O O O Hf Hf Hf O O O O O Hf Hf Hf Hf Hf Hf O Hf O Hf Hf O O O O O Hf Hf O O Hf O O O O Mo Mo Mo O Mo O O Mo O O Mo O O O O O Mo O O O O O O O O O O O Mo O O", "tags": "01101001111001001110010101100011110000111111101110000111000000000011100122111121112121122122212112121221121221212121121212212222112211112122211211111111111111111111111111111111", "positions_angstrom": [[1.5, 6.109, 8.724], [10.478, 2.809, 10.6], [9.245, 10.162, 14.332], [9.453, 1.032, 5.397], [0.136, 8.556, 12.463], [4.208, 8.184, 6.402], [9.647, 2.476, 6.192], [9.732, 7.356, 11.861], [1.503, 8.433, 13.381], [3.792, 9.42, 10.662], [8.063, 4.601, 9.594], [3.072, 6.487, 8.591], [7.533, 4.379, 8.093], [10.04, 6.06, 12.858], [8.498, 3.562, 5.779], [2.8, 2.696, 7.716], [2.214, 1.573, 9.93], [1.071, 4.605, 14.706], [5.439, 7.604, 11.583], [9.347, 2.106, 7.755], [7.524, 4.675, 6.507], [0.181, 5.979, 14.361], [7.769, 8.031, 7.836], [2.101, 3.35, 11.889], [6.704, 9.218, 7.866], [10.464, 6.446, 8.98], [8.128, 7.611, 11.861], [3.265, 4.152, 5.632], [8.193, 6.123, 6.122], [9.105, 8.671, 5.596], [1.33, 2.13, 11.12], [1.466, 9.902, 14.059], [9.017, 0.728, 9.914], [5.44, 1.031, 12.547], [9.963, 10.041, 5.908], [0.976, 9.902, 5.389], [5.645, 8.907, 6.681], [2.952, 1.328, 8.581], [5.972, 0.363, 11.174], [1.041, 0.818, 11.985], [6.788, 6.71, 11.617], [3.864, 7.903, 11.251], [9.082, 2.043, 10.893], [3.473, 3.036, 12.655], [9.566, 5.138, 9.284], [2.338, 2.895, 6.16], [9.082, 1.454, 12.408], [3.489, 6.784, 10.138], [7.132, 5.712, 10.364], [3.351, 7.867, 7.755], [0.69, 3.065, 6.027], [9.98, 10.101, 7.531], [4.397, 5.188, 6.27], [5.021, 10.238, 9.993], [5.93, 9.128, 9.264], [1.47, 2.091, 16.835], [5.934, 4.643, 6.067], [2.359, 10.478, 6.004], [3.961, 5.355, 7.838], [3.424, 9.337, 5.582], [2.252, 0.192, 7.636], [2.692, 1.472, 5.41], [4.458, 0.77, 8.844], [8.807, 7.499, 6.729], [10.143, 7.243, 7.592], [4.354, 6.725, 5.655], [10.268, 7.294, 10.339], [8.002, 3.217, 10.475], [4.023, 1.644, 12.064], [9.003, 0.622, 8.312], [7.481, 0.161, 7.882], [2.818, 7.946, 12.52], [3.956, 5.028, 25.182], [5.106, 3.277, 25.607], [5.456, 10.158, 20.196], [3.271, 2.21, 18.067], [5.028, 5.141, 17.044], [5.496, 3.256, 20.322], [10.356, 3.286, 25.611], [6.908, 8.581, 19.924], [1.858, 6.779, 21.924], [3.979, 10.405, 21.544], [2.664, 3.284, 25.558], [3.156, 3.842, 16.464], [5.426, 5.028, 23.793], [9.244, 3.197, 21.559], [9.632, 7.388, 21.298], [5.425, 8.53, 23.79], [10.352, 10.286, 25.606], [2.708, 8.681, 21.467], [7.91, 10.284, 25.556], [7.952, 8.534, 23.599], [5.427, 1.531, 23.788], [1.507, 5.24, 19.925], [2.661, 10.281, 25.553], [2.678, 7.436, 19.334], [4.007, 3.09, 21.691], [2.705, 1.536, 23.598], [9.938, 1.62, 19.823], [2.703, 8.535, 23.594], [5.76, 4.342, 15.264], [5.103, 10.28, 25.603], [5.1, 6.778, 25.606], [8.092, 3.976, 13.71], [5.759, 6.766, 20.136], [1.291, 10.286, 24.08], [2.746, 1.521, 21.28], [7.954, 5.032, 23.601], [10.352, 6.783, 25.607], [0.917, 8.701, 20.283], [7.909, 6.787, 25.556], [6.523, 5.808, 12.937], [6.544, 3.28, 24.081], [8.216, 1.449, 21.403], [1.294, 3.287, 24.082], [8.714, 3.074, 16.016], [4.459, 5.274, 20.618], [7.956, 1.536, 23.6], [4.505, 9.345, 18.604], [7.913, 3.284, 25.558], [2.772, 4.855, 21.504], [3.954, 8.529, 25.179], [9.204, 8.533, 25.184], [8.083, 4.904, 21.529], [6.54, 6.78, 24.082], [9.207, 5.033, 25.185], [2.66, 6.785, 25.549], [3.959, 1.53, 25.182], [6.677, 0.073, 16.302], [0.192, 3.523, 20.062], [6.542, 10.282, 24.081], [0.175, 8.535, 23.794], [1.409, 3.272, 21.914], [6.775, 3.269, 21.979], [6.984, 6.732, 21.92], [2.129, 2.887, 19.58], [9.208, 1.535, 25.185], [8.081, 8.592, 21.525], [0.177, 1.539, 23.795], [2.705, 5.03, 23.596], [1.289, 6.784, 24.078], [6.823, 10.276, 21.966], [1.522, 10.427, 21.965], [0.175, 5.034, 23.792], [6.859, 4.876, 19.976], [1.853, 3.111, 15.439], [6.41, 4.094, 13.622], [0.221, 10.388, 19.642], [7.276, 5.061, 17.245], [0.426, 6.812, 20.029], [0.402, 1.981, 14.558], [4.793, 3.628, 18.346], [8.892, 4.551, 16.778], [5.423, 6.7, 18.209], [6.31, 2.251, 13.153], [3.429, 7.994, 17.771], [10.35, 7.029, 18.474], [4.552, 4.18, 12.719], [1.901, 0.492, 19.358], [10.066, 9.894, 18.196], [4.061, 1.016, 16.556], [5.138, 10.345, 15.672], [4.584, 8.108, 21.039], [9.979, 4.093, 18.135], [3.477, 6.418, 16.753], [9.582, 5.847, 15.566], [2.165, 8.863, 17.095], [9.28, 10.179, 21.092], [3.017, 2.515, 14.205], [4.319, 1.487, 19.661], [1.193, 7.234, 14.466], [4.666, 8.706, 16.004], [5.206, 0.005, 13.795], [10.433, 0.581, 13.568], [6.766, 1.502, 20.044], [9.695, 5.276, 20.394]]}, "structure_after_r2SCAN": {"cell_angstrom": [10.5, 10.5, 31.0], "elements": "O O O O O Si Si Si Si O Si Si O O O O O O O O Si Si O O Si Si O O O O Si O O Si Si O O Si O O Si Si Si Si O Si O O O O O O Si Si O O O Si O O O O O Si O O O O O Si O O Hf O Hf Hf Hf Hf O O O O O O O O O O O Hf O O O O O O O O O O O O O O Hf Hf Hf O O O O O Hf Hf Hf O O O O O Hf Hf Hf Hf Hf Hf O Hf O Hf Hf O O O O O Hf Hf O O Hf O O O O Mo Mo Mo O Mo O O Mo O O Mo O O O O O Mo O O O O O O O O O O O Mo O O", "tags": "01101001111001001110010101100011110000111111101110000111000000000011100122111121112121122122212112121221121221212121121212212222112211112122211211111111111111111111111111111111", "positions_angstrom": [[1.5, 6.109, 8.724], [10.544, 2.878, 10.584], [9.352, 10.342, 14.402], [9.453, 1.032, 5.397], [0.132, 8.67, 12.44], [4.208, 8.184, 6.402], [9.647, 2.476, 6.192], [9.765, 7.456, 11.813], [1.496, 8.546, 13.36], [3.835, 9.46, 10.692], [8.058, 4.638, 9.592], [3.072, 6.487, 8.591], [7.533, 4.379, 8.093], [10.102, 6.152, 12.787], [8.498, 3.562, 5.779], [2.8, 2.696, 7.716], [2.213, 1.553, 9.932], [1.232, 4.748, 14.604], [5.436, 7.605, 11.603], [9.347, 2.106, 7.755], [7.524, 4.675, 6.507], [0.252, 6.056, 14.286], [7.769, 8.031, 7.836], [2.266, 3.509, 11.749], [6.704, 9.218, 7.866], [10.477, 6.484, 8.985], [8.156, 7.692, 11.763], [3.265, 4.152, 5.632], [8.193, 6.123, 6.122], [9.105, 8.671, 5.596], [1.424, 2.26, 11.109], [1.489, 10.013, 14.038], [9.06, 0.776, 9.918], [5.531, 1.122, 12.501], [9.963, 10.041, 5.908], [0.976, 9.902, 5.389], [5.645, 8.907, 6.681], [2.952, 1.328, 8.581], [6.032, 0.422, 11.131], [1.189, 1.059, 12.125], [6.821, 6.768, 11.589], [3.867, 7.934, 11.255], [9.154, 2.102, 10.883], [3.617, 3.186, 12.551], [9.551, 5.205, 9.321], [2.338, 2.895, 6.16], [9.181, 1.548, 12.417], [3.488, 6.82, 10.136], [7.105, 5.739, 10.348], [3.351, 7.867, 7.755], [0.69, 3.065, 6.027], [9.98, 10.101, 7.531], [4.397, 5.188, 6.27], [5.051, 10.261, 9.991], [5.94, 9.128, 9.27], [1.854, 2.144, 16.744], [5.934, 4.643, 6.067], [2.359, 10.478, 6.004], [3.961, 5.355, 7.838], [3.424, 9.337, 5.582], [2.252, 0.192, 7.636], [2.692, 1.472, 5.41], [4.458, 0.77, 8.844], [8.807, 7.499, 6.729], [10.143, 7.243, 7.592], [4.354, 6.725, 5.655], [10.328, 7.393, 10.304], [8.049, 3.262, 10.488], [4.125, 1.755, 12.014], [9.003, 0.622, 8.312], [7.481, 0.161, 7.882], [2.802, 8.007, 12.508], [4.259, 5.398, 25.098], [5.409, 3.646, 25.523], [5.733, 10.504, 20.166], [3.604, 2.483, 17.963], [5.198, 5.441, 16.969], [5.827, 3.644, 20.267], [10.658, 3.656, 25.527], [7.208, 8.931, 19.855], [2.113, 7.102, 21.84], [4.246, 10.743, 21.496], [2.966, 3.654, 25.474], [3.315, 4.102, 16.418], [5.729, 5.398, 23.709], [9.556, 3.629, 21.44], [9.731, 7.439, 21.264], [5.728, 8.899, 23.707], [10.655, 10.655, 25.522], [2.967, 9.023, 21.365], [8.213, 10.654, 25.472], [8.255, 8.903, 23.515], [5.73, 1.901, 23.704], [1.841, 5.527, 19.832], [2.964, 10.651, 25.47], [2.851, 7.85, 19.35], [4.301, 3.44, 21.575], [3.008, 1.906, 23.515], [10.224, 1.915, 19.807], [3.006, 8.905, 23.51], [5.883, 4.501, 15.234], [5.406, 10.65, 25.52], [5.403, 7.148, 25.522], [8.212, 4.008, 13.704], [6.044, 7.134, 20.05], [1.594, 10.656, 23.997], [3.035, 1.861, 21.188], [8.257, 5.402, 23.517], [10.654, 7.152, 25.523], [0.991, 8.938, 20.422], [8.212, 7.156, 25.473], [6.702, 5.894, 12.946], [6.847, 3.65, 23.997], [8.508, 1.871, 21.35], [1.597, 3.656, 23.999], [8.619, 3.102, 16.056], [4.764, 5.636, 20.566], [8.258, 1.905, 23.516], [4.764, 9.626, 18.593], [8.216, 3.654, 25.474], [3.081, 5.208, 21.442], [4.256, 8.899, 25.095], [9.507, 8.903, 25.1], [8.485, 5.403, 21.411], [6.843, 7.15, 23.998], [9.51, 5.402, 25.101], [2.962, 7.155, 25.466], [4.262, 1.9, 25.098], [7.063, 0.222, 16.054], [0.49, 3.818, 19.91], [6.845, 10.651, 23.997], [0.478, 8.905, 23.71], [1.724, 3.624, 21.801], [7.103, 3.666, 21.898], [7.203, 7.118, 21.867], [2.367, 3.081, 19.43], [9.51, 1.905, 25.102], [8.378, 8.93, 21.458], [0.48, 1.909, 23.711], [3.008, 5.4, 23.513], [1.592, 7.154, 23.994], [7.086, 10.628, 21.882], [1.778, 10.791, 21.877], [0.478, 5.404, 23.708], [7.187, 5.289, 19.927], [2.038, 3.272, 15.39], [6.537, 4.178, 13.599], [0.492, 10.673, 19.715], [7.432, 5.254, 17.24], [0.715, 7.074, 19.941], [0.5, 2.204, 14.634], [5.021, 3.981, 18.302], [8.976, 4.598, 16.709], [5.619, 6.997, 18.14], [6.398, 2.326, 13.138], [3.668, 8.316, 17.746], [10.777, 7.418, 18.372], [4.726, 4.305, 12.605], [2.198, 0.645, 19.383], [10.311, 10.13, 18.296], [4.526, 1.284, 16.532], [5.461, 10.52, 15.619], [4.845, 8.457, 20.978], [10.254, 4.181, 17.92], [3.614, 6.723, 16.774], [9.628, 5.842, 15.448], [2.477, 9.236, 17.009], [9.556, 10.54, 21.16], [3.186, 2.728, 14.131], [4.628, 1.804, 19.59], [1.18, 7.363, 14.456], [4.998, 8.898, 16.059], [5.312, 0.087, 13.744], [10.518, 0.783, 13.64], [7.084, 1.89, 19.973], [9.966, 5.57, 20.01]]}, "run_times": ["melt and quench of 2 cells with the learned potential PET-MAD, 64 runs (176 atoms): 2,245 to 7,920 s each on 4 vCPUs (AMD EPYC, Intel Xeon).", "r²SCAN relaxation, 128 runs (176 atoms): 134 to 1,519 s each on 16 vCPUs (AMD EPYC, Intel Xeon).", "HSE06 single point, 4 runs (176 atoms): 613 to 1,022 s each on 16 vCPUs (AMD EPYC, Intel Xeon)."]}